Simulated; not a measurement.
{"formula": "La15Y4Sc", "space_group": "P4/mmm", "property": "Bader charges", "method": {"name": "r²SCAN, with Bader's analysis of the density", "program": "our DFT code", "known_error": "In our tests on over 100 crystals, our DFT code's and VASP's mean charges of an element differed by 0.01 e in the median, and by about 0.3 e at most, in perchlorates, where our DFT code's match a calculation with all the electrons."}, "notes": ["Sites are numbered by element in the order of the structure's list, and are given only where an element's atoms differ by 0.05 e or more.", "A Bader charge is not an oxidation state: in a salt it's usually smaller, and in an alloy it also counts how the atoms share the space.", "Our own script averages the atoms' charges, and gives any maximum of the density on a bond between two like atoms of a non-metal or metalloid to those atoms.", "The remaining notes are on the crystal's structure and ground state.", "r²SCAN can give a metal moments that are too large, or that the real one lacks, and can choose the wrong order."], "caution": "Some of these results are doubtful; see the notes after them.", "values": {"mean_charges_e": null}, "structure": {"cell": {"a": 5.302, "c": 26.177}, "sites": [["La", "1a", 0, 0, 0], ["La", "2e", 0, 0.5, 0.5], ["La", "2g", 0, 0, 0.1978], ["La", "2g", 0, 0, 0.3993], ["La", "4i", 0, 0.5, 0.0976], ["La", "4i", 0, 0.5, 0.2984], ["Y", "2h", 0.5, 0.5, 0.1979], ["Y", "2h", 0.5, 0.5, 0.3991], ["Sc", "1c", 0.5, 0.5, 0]], "relaxed_in": "r²SCAN", "starting_structure": "a calculated one from the Alexandria database"}, "ground_state": {"method": "r²SCAN", "program": "our DFT code", "energy_above_hull_meV_per_atom": 8, "magnetic_order": "antiferromagnetic"}, "notes_on_the_results": {"notes": ["A run for this analysis departs from the ground state's: the energy differs by over 25 meV per atom and a moment differs by 0.79 μB. So one of the two isn't converged, or they are in different states. For that reason its figures, which follow, don't count as the crystal's values.", "Bader charges, in e, as each element's mean: La −0.01, Y +0.09 and Sc −0.16.", "Where an element's atoms differ, their charges by site are: La1 −0.03, La2 −0.03, La3 −0.04, La4 −0.03, La5 +0.03 and La6 −0.03.", "The atoms' regions have mean volumes, in Å³, of: La 37.8, Y 34.1 and Sc 32.3."]}, "run_times": {"this_property": ["Our DFT code, r²SCAN single point with Bader charges, 2 runs (40 atoms, 144 k-points, spin-polarised): 19 min each on 16 vCPUs."]}}